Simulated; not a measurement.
{"formula": "TlTcCl4", "space_group": "P-1", "property": "magnetic ground state among collinear orders", "method": {"name": "r²SCAN+rVV10", "program": "dft", "known_error": "On insulators without a U in our tests, it told rightly whether a magnet has a net moment or is an antiferromagnet in 124 of 135, missed measured ordered moments by 0.4 μB on average, and gave an order to 9 of 22 that really have none. Its competing phases and elements may have used any of our builds. Put on one zero, their energies agreed within 0.13 meV per atom in nine of ten, but about one magnetic run in fifty ended in another state."}, "notes": ["The moments are spins alone, and a site's is that within a sphere whose radius is about 0.4 of its atom's shortest bond. That holds only a third to three quarters of a 4d or 5d ion's spin.", "A label such as Cl1 counts that element's sites, in the structure's order.", "The values with spin–orbit coupling rest on a further run, with no atom moved and the spins started along c. All the others leave it out.", "Without a U, the gap in r²SCAN+rVV10 of a compound with moments on an open d shell can be several times too narrow."], "caution": "Some of these results are doubtful; see the notes after them.", "values": {"magnetic_order": "antiferromagnetic", "kind_of_order_is_decided_in_this_method": true, "net_moment_μB_per_formula_unit": 0.0, "site_moments_μB": {"Tc": [0.87, -0.87], "Cl1": [0.04, -0.04], "Cl2": [0.03, -0.03], "Cl3": [0.04, -0.04], "Cl4": [0.03, -0.03]}, "with_spin_orbit": {"sizes_of_spin_moments_μB": {"Tc": 0.86}}, "without_it_on_the_same_k_points": {"sizes_of_spin_moments_μB": {"Tc": 0.87}}, "list_of_orders": [{"order": "the ground state's order (spins opposed in all of the Tc–Tc pairs at 2.18 Å, all at 5.47 Å, none at 6.11 Å and none at 7.35 Å)", "energy_meV_per_magnetic_atom": -90}, {"order": "spins opposed in all of the Tc–Tc pairs at 2.18 Å, all at 5.47 Å, all at 6.11 Å and none at 7.35 Å", "energy_meV_per_magnetic_atom": -89}, {"order": "spins opposed in all of the Tc–Tc pairs at 2.18 Å, all at 5.47 Å, none at 6.11 Å and all at 7.35 Å", "energy_meV_per_magnetic_atom": -85}, {"order": "spins opposed in all of the Tc–Tc pairs at 2.18 Å, all at 5.47 Å, all at 6.11 Å and all at 7.35 Å", "energy_meV_per_magnetic_atom": -85}, {"order": "parallel spins (0.6 μB on Tc)", "energy_meV_per_magnetic_atom": 0}]}, "structure": {"cell": {"a": 6.346, "b": 7.611, "c": 8.165, "alpha": 116.26, "beta": 97.57, "gamma": 108.95}, "sites": [["Tl", "2i", 0.0015, 0.2754, 0.0416], ["Tc", "2i", 0.007, 0.1418, 0.495], ["Cl", "2i", 0.2588, 0.7689, 0.3555], ["Cl", "2i", 0.2821, 0.0055, 0.7985], ["Cl", "2i", 0.2816, 0.2047, 0.3407], ["Cl", "2i", 0.301, 0.4351, 0.781]], "relaxed_in": "r²SCAN+rVV10", "starting_structure": "a calculated one from the Alexandria database"}, "ground_state": {"method": "r²SCAN+rVV10", "program": "dft", "energy_above_hull_meV_per_atom": 65}, "notes_on_the_results": {"notes": ["By their coarse meshes of k-points, the list's energies can be several meV off.", "Spins are opposed in all of the Tc–Tc pairs at 2.17 Å.", "This is the lowest state found from 23 collinear starts. The list's distances and energies, per Tc, are from rougher runs with fewer k-points, on the structure relaxed from parallel spins. With the two compared states relaxed and with the full k-points, this state lies 90 meV per Tc below parallel spins. The list leaves out further states, from −84 up."]}}